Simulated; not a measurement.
{"formula": "Fe3NiSb12", "space_group": "R-3", "property": "orbital make-up of the electronic states", "method": {"name": "r²SCAN, with Löwdin's projections of the states", "program": "our DFT code", "known_error": "In our tests on 61 crystals, our DFT code and VASP agreed within 0.05 eV on a centre and 1 point on a share nine times in ten, but another choice of orbitals often changes a share by 10 to 60% of itself, and typically moves a centre by 0.1 eV, or by 0.3 for an early metal's d and 0.7 for a metal's p."}, "notes": ["Our DFT code projects the states on free atoms' orbitals, made orthogonal by Löwdin's method, and our own script averages over energy, so counts and shares are approximate.", "A shell's centre is the mean energy of the middle 80% of its filled states, over all its element's atoms, and its marks are the means around their 10% and 90% points. Its count includes its share of the bonds, so a formally empty shell has one too.", "Energies are from the Fermi level, and states are counted down to −12 eV, or −17 for Sb 5s and Sb 5p. A shell may have gaps between its marks, so its centre is a mean and needn't be a level. Weight in a distant band can pull a mark far out, and the centre too.", "Densities of states are of both spins, and are converged to about 5%, except beside narrow peaks and in dips. Those at the Fermi level are averaged over about 0.1 eV, so beside a steep edge they take in its tail.", "The rest of the states lies in shells that aren't named, such as most elements' outer s, or in no orbital, as between the atoms. Most metals' empty p shells aren't projected on, so their neighbours' counts and shares take in part of that weight.", "These states are calculated without spin–orbit coupling, which would split Sb 5p.", "The remaining notes are on the crystal's structure and ground state.", "r²SCAN puts the magnetic metals Cr, Fe and Co too low in energy beside many of their compounds, so one that has been made can seem unstable, most of all where that element is among its competing phases.", "r²SCAN can give a metal moments that are too large, or that the real one lacks, and can choose the wrong order."], "caution": "Some of these results are doubtful; see the notes after them.", "structure": {"cell": {"a": 12.901, "c": 7.958}, "sites": [["Fe", "9d", 0.5, 0, 0.5], ["Ni", "3b", 0, 0, 0.5], ["Sb", "18f", 0.0073, 0.1727, 0.3282], ["Sb", "18f", 0.0563, 0.6076, 0.784]], "relaxed_in": "r²SCAN", "starting_structure": "a guess, made by putting other elements into another crystal's structure, and relaxing or resizing it with learned potentials"}, "values": {"filled_shells": {"Fe 3d": {"electrons_per_atom": 7.0, "centre_eV": -1.58, "lower_mark_eV": -3.4, "upper_mark_eV": -0.3}, "Ni 3d": {"electrons_per_atom": 8.9, "centre_eV": -2.33, "lower_mark_eV": -3.5, "upper_mark_eV": -1.4}, "Sb 5s": {"electrons_per_atom": 1.7, "centre_eV": -9.15, "lower_mark_eV": -11.5, "upper_mark_eV": -4.9}, "Sb 5p": {"electrons_per_atom": 3.3, "centre_eV": -2.93, "lower_mark_eV": -7.1, "upper_mark_eV": -0.7}}, "states_at_the_fermi_level_per_eV_per_atom": 0.091, "mean_states_per_eV_per_atom_in_ranges_from_the_fermi_level": {"−1.5 to 0 eV": 0.91, "−0.3 to 0 eV": 0.68, "0 to 0.3 eV": 0.048, "0 to 1.5 eV": 0.36}, "shares_at_the_fermi_level_percent": {"Fe 3d": 57, "Sb 5p": 36, "Sb 5s": 2, "Ni 3d": 1, "the rest": 4}, "states_at_the_fermi_level_per_eV_per_atom_of_its_element": {"Fe 3d": 0.27, "Ni 3d": 0.019, "Sb 5s": 0.002, "Sb 5p": 0.044}}, "ground_state": {"method": "r²SCAN", "program": "our DFT code", "energy_above_hull_meV_per_atom": 25, "magnetic_order": "ferrimagnetic"}, "notes_on_the_results": {"notes": ["Averaged over about 0.1 eV, the curve that gives the ranges' means has 0.169 at its own Fermi level, so the figures at the Fermi level depend much on how the states are smeared and sampled.", "Within 1.5 eV of the Fermi level the density of states, per eV and atom and averaged over about 0.1 eV, is highest (1.23) at the lower end of that range. Within 1.5 eV of the Fermi level it is lowest (0.046) at +0.15 eV.", "The remaining notes are on the crystal's structure and ground state.", "Its opposed Fe moments are equal, as in an antiferromagnet, and it counts as ferrimagnetic only because the cell that was calculated lacks the symmetry that relates their sites in the structure that is given.", "In its magnetic order, a distortion strains the crystal by up to 0.5% and shifts atoms by up to 0.05 Å, which is averaged out in the structure that is given."]}, "run_times": {"this_property": ["Our DFT code, r²SCAN single point with density of states (16 atoms, 6×6×6 k-mesh, 10×10×10 k-mesh for the density of states, spin-polarised): 7.0 min on 16 vCPUs (AMD EPYC)."]}}